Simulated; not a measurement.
{"formula": "GaAl3Sb4", "space_group": "P-43m", "property": "point defect", "of": {"defect": "interstitial Al"}, "method": {"name": "r²SCAN+rVV10 supercell at one k-point, searched from several starting structures in PBEsol, corrected for its size, and set against HSE06's band edges", "program": "VASP 6.6.1, with our DFT code for the band edges and the permittivity, and pydefect 0.10.1 for the correction", "known_error": "This sort of defect wasn't checked systematically, but donors' levels deeper than 0.1 eV were 0.4 eV from measured ones on average, and anion vacancies' 0.6 eV; formation energies were 0.5 eV off for Schottky and Frenkel pairs, nearly all in halides, and a like calculation of neutral oxygen vacancies was 0.8 eV off."}, "notes": ["Charges from +3 to +1 were calculated, in a supercell of 48 atoms whose images lie 10.6 Å apart. There, at one mean-value k-point, away from Γ, VASP relaxed twelve defect structures with PBEsol, and then, with r²SCAN+rVV10, the best at each charge that the defect held. A relaxation stops, often at its first step in the second functional, once it is predicted to gain under 4 meV more in the first or 8 meV in the second, and that gain is counted. One that runs out of steps may have up to 50 meV left. The size correction (after Kumagai and Oba) uses a static permittivity of 12.5.", "Only its likeliest places were calculated, so a lower one may have been missed. Only the nearest neighbours are listed, so longer bonds may be left out.", "Each charge's spin was chosen in PBEsol, at a k-point that splits degenerate levels, so a higher one may be the true one.", "The remaining notes are on the crystal's structure and ground state.", "Without spin–orbit coupling, a narrow gap in r²SCAN+rVV10 of a compound of Sb, Te, Hg or Tl can be too wide as well as too narrow.", "With spin–orbit coupling a gap in r²SCAN+rVV10 is usually too narrow, so it needn't be nearer the real one than the gap without."], "values": {"host_band_gap_eV": 1.12, "stable_charges": [1, 0], "further_charges_may_be_stable": true, "transition_levels": [{"charges": "+1/0", "above_valence_band_eV": 1.11, "below_conduction_band_eV": 0.01, "kind": "shallow donor"}], "formation_energy_with_fermi_level_at_valence_band_top_eV": {"+3": 1.65, "+2": 1.51, "+1": 0.95, "0": 2.06}, "formation_energy_with_fermi_level_in_mid_gap_eV": 1.51, "growth_for_these_energies": {"favours_the_defect": "most", "chemical_potentials_from_elements_at_0_K_eV": {"Al": -0.06}, "in_equilibrium_with": ["elemental Ga", "solid AlSb from the Materials Project"]}, "opposite_growth": {"chemical_potentials_from_elements_at_0_K_eV": {"Al": -0.47}, "in_equilibrium_with": ["elemental Sb", "solid GaSb from the Materials Project"], "adds_to_formation_energy_eV": 0.41}}, "structure": {"cell": {"a": 6.146}, "sites": [["Ga", "1a", 0, 0, 0], ["Al", "3c", 0, 0.5, 0.5], ["Sb", "4e", 0.2494, 0.2494, 0.2494]], "relaxed_in": "r²SCAN+rVV10", "starting_structure": "an ordered model of a disordered alloy, made by putting other elements into a structure from the Materials Project or the Crystallography Open Database and relaxing it with the learned potential PET-OMat"}, "ground_state": {"method": "r²SCAN+rVV10", "program": "our DFT code", "energy_above_hull_meV_per_atom": 2, "magnetic_order": "none"}, "notes_on_the_results": {"notes": ["Aligned by the mean electrostatic potential, HSE06's valence-band top lies 0.19 eV below r²SCAN+rVV10's, and its conduction-band bottom 0.18 eV above r²SCAN+rVV10's, whose gap is 0.75 eV with the supercell's settings. These values leave out spin–orbit coupling, which narrows the ground state's gap by 0.21 eV. Unless it is said below, a deep level stays put while those edges move, so its depth changes by that edge's shift.", "The level (+1/0) is shallow: no supercell had that charge, and a hydrogen-like model with a calculated band mass of 0.14 free-electron masses binds it by roughly 0.012 eV.", "At a charge of +1, it has 4 Sb at 2.64 to 2.72 Å and 1 Ga at 2.80 Å, and one Ga atom has moved 2.7 Å away from it.", "At a charge of +3 it or the atoms near it can rearrange, but the best such structure that was found misses being stable by 0.70 eV where it comes nearest: it has 4 Sb at 2.74 Å and 6 Al at 3.10 to 3.16 Å.", "These energies put the crystal 2 meV per atom above its competing phases of other formulas, which is within the functional's error, so it is taken as level with them, which narrows the chemical potentials' range or fixes them. From its element at 0 K, whatever else that would form, it costs 0.06 eV less.", "No run was made at a charge of 0, so a deeper state there isn't ruled out. No run was made at a negative charge, since the search stops where PBEsol shows no level of the defect's own for more electrons, so such a state isn't ruled out. At charges of +3 and +1, five of the structures began with this Al exchanged with a nearby Ga, or in a further void, between cations. Low-lying results were relaxed at neighbouring charges too. The promising ones were relaxed with r²SCAN+rVV10 too, and were to count only where they lay over 0.05 eV below the best other structure. In VASP's runs with r²SCAN+rVV10, those led to a lower structure than the rest of the search did, by 0.08 eV at +2 and 0.90 eV at +1. At +2 and +1 this Al has taken the place of one Ga, and lies 0.13 Å from that site. So the defect is there really Al on Ga's site, with an interstitial Ga 2.80 Å away. At +1 that Ga has 4 Al at 2.76 to 2.81 Å and 6 Sb at 3.08 to 3.13 Å. No barrier between the forms was calculated, so a higher one may persist, with other levels. With a shallow or a trapped carrier, the defect keeps the form that it has at the charge which binds that carrier. At +2 a structure with this Al on Ga's site and one with it as an ordinary interstitial are about equally low, so which of them the defect takes is uncertain. The distortions that might trap a carrier at +1 were sought only on the Al and the atoms nearest it, which needn't include the displaced Ga. Once this Al has the site of one Ga, and that atom lies about 4.8 Å away or more, the two are taken as separate defects, and aren't counted here. Those may together cost less."]}, "run_times": {"this_property": ["Our DFT code, r²SCAN single point, 2 runs (8 atoms): 5 s (54 k-points) and 8 s (256 k-points) on 4 vCPUs (AMD EPYC).", "Our DFT code, r²SCAN single point with band energies, 3 runs (8 atoms, 5×5×5 k-mesh): from 6 s (bands at 4 k-points) to 11 s (bands at 36 k-points) on 4 vCPUs (AMD EPYC), summing to 23 s.", "Our DFT code, HSE06 single point (8 atoms, 54 k-points): 17 s on 16 vCPUs (AMD EPYC).", "Our DFT code, r²SCAN DFPT Γ-point phonons, permittivity and Born charges with their ground state (8 atoms, 5×5×5 k-mesh, 7×7×7 k-mesh for the density and further k-points of its own for the field's response): 27 s on 16 vCPUs (AMD EPYC).", "pydefect, finite-size charge corrections, 17 runs: 2 to 4 s each on 4 vCPUs, summing to 51 s.", "Its runs, timed or not, include those on the perfect crystal, and any on an element, but not those behind its hull of competing phases."]}}